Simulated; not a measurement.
{"formula": "CdTe", "space_group": "F-43m", "property": "the electronic and static permittivities, Born charges and optical vibrations at Γ", "method": {"name": "the dielectric response, starting from the crystal as relaxed in HSE06+D3", "program": "our DFT code", "run_in": "HSE06+D3", "as_run": ["Our DFT code calculated the response to a field and the vibrations at Γ by perturbation theory in HSE06+D3, for the relaxed crystal."], "by_quantity": ["birefringence: HSE06+D3, of the electrons alone, at long wavelengths; in size", "refractive index: HSE06+D3, of the electrons alone, at long wavelengths"], "in_general": "Perturbation theory gives the electronic permittivity and, except in most magnets, the Born charges. Where it can't take the ground state's functional, another stands in. Harmonic vibrations give the ions' part. Against measurements, r²SCAN's electronic permittivity was typically 5% off (HSE06's 2%), at worst 31% high or 66% low, and the top frequency 3%. Across 120 crystals, r²SCAN's static permittivity was typically 4% off below 20, and 21% above. Our DFT code gives the electrons' response and force constants. A repeat uses VASP. Our own scripts take slopes where runs give only forces or Berry phases, impose symmetry and sum rules, find the modes, and apply Gonze and Lee's formulas."}, "notes": ["Our DFT code calculated the response to a field and the vibrations at Γ by perturbation theory in HSE06+D3, for the relaxed crystal."], "values": {"electronic_permittivity": 7.01, "static_permittivity": 9.5, "refractive_index": 2.647, "birefringence": 0, "lowest_optical_vibration_at_Γ_in_cm⁻¹": 150, "highest_vibration_at_Γ_without_the_longitudinal_shift_in_cm⁻¹": 150, "highest_vibration_at_Γ_with_the_longitudinal_shift_in_cm⁻¹": 175}, "structure": {"cell": {"a": 6.447}, "sites": [["Cd", "4a", 0, 0, 0], ["Te", "4c", 0.25, 0.25, 0.25]], "relaxed_in": "HSE06+D3", "starting_structure": "a measured one from the Crystallography Open Database"}, "notes_on_the_results": {"notes": ["Electronic permittivity ε∞, with the ions held: 7.01. Well below the gap and above the vibrations, the mean gives a refractive index of 2.647.", "Born charges in e, as means over directions: Cd +2.14, Te −2.14.", "Static permittivity, with the ions free and the cell held: 9.52. The ions' part comes from the vibration at 150 cm⁻¹, whose kinetic energy is 53% Cd and 47% Te.", "Optical vibrations at Γ, without the longitudinal shift, in cm⁻¹: 150* (×3). Those marked * are infrared-active. With the field that a long polar wave brings, the highest frequency in any direction is 175 cm⁻¹."]}, "run_times": {"this_calculation": ["Our DFT code, HSE06+D3 DFPT Γ-point phonons with their ground state (2 atoms, 7×7×7 k-mesh): 54 s on 16 vCPUs (Intel Xeon).", "Our DFT code, HSE06 single point (2 atoms, 5×5×5 k-mesh): 50 s on 16 vCPUs (Intel Xeon).", "Our DFT code, HSE06 DFPT permittivity and Born charges with their ground state (2 atoms, 5×5×5 k-mesh, 8×8×8 non-uniform k-mesh for the field's response in a reduced basis, 3×3×3 k-mesh for the exact exchange in that response): 44 s on 16 vCPUs (Intel Xeon).", "Together these used 39 vCPU-minutes."]}}